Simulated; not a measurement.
{"property": "hyperfine couplings of a paramagnetic defect, as ESR and ENDOR would see them", "host": "wurtzite ZnO", "formula": "ZnO", "defect": "Ag on a site of Zn next to Na on a site of Zn", "symbol": "Ag_Zn–Na_Zn", "charge": -1, "spin_S": "1/2", "method": "Every coupling is calculated by DFT, and not measured, in the plane-wave PAW program VASP 6.6.1 (a patched build), with the tensors as in Szász, Hornos, Marsman and Gali (Phys. Rev. B 88, 075202). Each is under its method's name: the screened hybrid HSE06; DD-PBE0, an unscreened hybrid with a share of 1/ε∞ = 0.229 of exact exchange (with ε∞ from r²SCAN in our DFT code); the meta-GGA r²SCAN; or the GGA PBEsol. With less exact exchange a trapped carrier tends to spread further. The cell has 140 sites, on r²SCAN's lattice from our DFT code, with the Γ point alone, a cutoff of 400 eV and the PAW files Ag_sv_GW, Na_pv, O and Zn_GW. The starting structure and the spin came from an earlier search over sites, shapes and spins, in r²SCAN and HSE06 in our DFT code. HSE06 relaxed it at that spin, aiming at forces under 0.05 eV/Å. Each method was then made self-consistent at that one structure and spin, from HSE06's orbitals. To show the one k-point's error, which is probably smaller in the hybrids, PBEsol was also run on a 2×2×2 Monkhorst–Pack mesh. The contact term includes VASP's perturbative term for the core's polarisation at Ag and O, which VASP finds with a GGA's potential in every method. It leaves out the frozen core's polarisation at Na and Zn. The calculation is scalar-relativistic, with no spin–orbit coupling, and so has no g shift and no orbital term. It has no vibrations either. Nuclear spins, moments and abundances are from EasySpin's table, after Stone (IAEA INDC(NDS)-0658 and 0650). For Zn the quadrupole moment is from Stone's later table (INDC(NDS)-0833).", "lab_check": "For transition-metal guests' own nuclei, the method missed its check against 28 measured couplings: HSE06's median error in a coupling's size was 39%, with 8 within 30%. DD-PBE0's was 39%, r²SCAN's 51% and PBEsol's 48%. Even the 16 d³ and d⁵ ions of V to Fe, which have little orbital moment, were all too small in size in HSE06, by 30 to 57%. The 5 d⁷ and d⁸ ions of Co, Ni and Cu, whose orbital term is left out, were all too large, by 15 to 216%. For nuclei other than transition-metal guests' own, the method passed its check against 73 measured couplings of 45 centres: HSE06's median error in a coupling's size was 7%, with 65 within 30%. DD-PBE0's was 7%, r²SCAN's 10% and PBEsol's 19%. HSE06's median error in 16 measured quadrupole couplings' sizes was 8%, and 58 of 71 centres had the point group of their source's model. Signs weren't checked, and many of the measured values were read from abstracts or from others' tables. Another 8 measured centres have no finished calculation.", "known_error": "In tests in HSE06 on a few centres, the largest coupling of the atom with the most spin changed by up to 7% in a cell twice as large (5 centres, in SiC, AlN, Si₃N₄ and HfO₂), by up to 3% with a higher cutoff and finer grids (9 centres), and by under 1% when relaxed further (10). In the first two of those tests, weaker couplings changed by up to 11% and 6%. All of those were at the Γ point. For five more centres in smaller cells of InGaZnO₄, In₂O₃ and ZnO, three of them at a mean-value point, the higher cutoff and finer grids changed none by over 4%. In narrower gaps the spin reaches further, and the errors are larger: for Se⁺ in Si, in PBEsol, 512 sites on a mesh changed the nearest Si's coupling by about 20%, and a weaker one by over a factor of two. Each PAW file was tested on a few small radicals or free ions, against all-electron X2C in PySCF in the same functional, with the coupling's operator by our own code. Each isotope below has VASP's error in a for the worst test with s-like spin, and for the worst with pure p or d spin, whose a comes from polarisation alone, where there was such a test. Those errors are percentages of the all-electron HSE06 value, and a positive one lies on the side away from zero. With p or d spin, much of r²SCAN's and PBEsol's difference from HSE06 in a is this error in the core's treatment, so b and the atoms' spins compare the functionals more fairly. The field gradients weren't tested in that way. Quadrupole couplings of B, Zn, Ga, Ge and In may be somewhat off. Searching 61 defects again, with three times the random moves, found a lower state at 7 of their 183 stable charges (4%).", "definitions": "Couplings are for H = S·A·I, with the state's whole spin S, and include the sign of the isotope's magnetic moment. The isotropic part a is the contact term. The axial part b is half of the dipolar principal value of largest size, so an axial tensor has a + 2b along its axis and a − b across it. At g = 2, 28.0 MHz splits a line by 1 mT. Vzz is the electric field gradient's principal value of largest size, and η is |Vxx − Vyy|/|Vzz|. In the methods other than HSE06, b and Vzz are from the principal values whose axes lie nearest to HSE06's. An atom's spin is the net spin, in electrons, of all the space that is nearer to it than to any other atom, so a vacancy's is shared among its neighbours. The parts by angular momentum are those within its PAW sphere, which misses much of a diffuse orbital and can take in some of a neighbour's. Places are in Å from the defect's middle. They and the axes are in the Cartesian frame of the primitive cell below. A small v is a vacancy.", "notes": ["In PBEsol the largest coupling of the atom with the most spin differs between the one k-point and the mesh by 65% of the larger, so the other methods' values may be rough too.", "Spin lies in the d shell of Ag. Except in high-spin d⁵ and octahedral d³, the missing orbital term can change its couplings by up to a factor of three, or even their sign."], "structure_in_HSE06": {"in_words": "One Ag lies on a 4-fold site of Zn, with 4 O at 2.02 to 2.26 Å. One Na lies on a 4-fold site of Zn, with 4 O at 2.17 to 2.25 Å. Those two atoms are 2.96 Å apart.", "atoms_as_element_x_y_z_spin": ["Ag 0.00 -0.80 -1.24 0.43", "Na 0.00 0.80 1.24 0.00", "O 0.00 -1.38 0.70 0.29", "O 0.00 1.08 -2.21 0.07", "O 0.00 0.81 3.42 0.00", "O 1.76 1.84 0.48 0.00", "O -1.76 1.84 0.48 0.00", "O 1.73 -2.01 -2.05 0.08", "O -1.73 -2.01 -2.05 0.08"]}, "spin_on_all_atoms_by_element": {"HSE06": {"Ag": 0.43, "Na": 0.0, "O": 0.56, "Zn": 0.01}, "DD-PBE0": {"Ag": 0.43, "Na": 0.0, "O": 0.56, "Zn": 0.01}, "r²SCAN": {"Ag": 0.37, "Na": 0.0, "O": 0.59, "Zn": 0.04}, "PBEsol": {"Ag": 0.33, "Na": 0.0, "O": 0.6, "Zn": 0.07}, "PBEsol on the mesh": {"Ag": 0.35, "Na": 0.0, "O": 0.59, "Zn": 0.06}}, "isotopes": {"¹⁰⁷Ag": {"I": "1/2", "γ/2π_MHz/T": -1.731, "natural_abundance_percent": 51.839, "tests_on_radicals": {"with pure d spin": {"all_electron_a_in_HSE06_MHz": 108, "VASP's_error_percent": {"HSE06": 2}}, "with s-like spin": {"all_electron_a_in_HSE06_MHz": -1759, "VASP's_error_percent": {"HSE06": 1, "r²SCAN": 1, "PBEsol": 0}}, "VASP's_error_in_b_in_HSE06_percent": 1}}, "²³Na": {"I": "3/2", "γ/2π_MHz/T": 11.269, "Q_barn": 0.104, "natural_abundance_percent": 100.0, "tests_on_radicals": {"with s-like spin": {"all_electron_a_in_HSE06_MHz": 877, "VASP's_error_percent": {"HSE06": -3, "r²SCAN": -13, "PBEsol": -3}}}}, "¹⁷O": {"I": "5/2", "γ/2π_MHz/T": -5.774, "Q_barn": -0.0256, "natural_abundance_percent": 0.038, "tests_on_radicals": {"with s-like spin": {"all_electron_a_in_HSE06_MHz": -275, "VASP's_error_percent": {"HSE06": 3, "r²SCAN": 15, "PBEsol": 6}}, "with pure p spin": {"all_electron_a_in_HSE06_MHz": -58.8, "VASP's_error_percent": {"HSE06": 5, "r²SCAN": 69, "PBEsol": 19}}, "VASP's_error_in_b_in_HSE06_percent": 2}}, "⁶⁷Zn": {"I": "5/2", "γ/2π_MHz/T": 2.669, "Q_barn": 0.122, "natural_abundance_percent": 4.1, "tests_on_radicals": {"with s-like spin": {"all_electron_a_in_HSE06_MHz": 577, "VASP's_error_percent": {"HSE06": -2, "r²SCAN": -1, "PBEsol": 0}}, "VASP's_error_in_b_in_HSE06_percent": 3}}}, "about_the_shells": "No symmetry was imposed on the runs. The approximate point group has those of the crystal's operations that keep the nearby atoms within 0.07 Å (0.2 Å in a flexible network, if its bonds match), and the main spins and their couplings within 15%, in HSE06 or on a mesh if one was run. Spins and tensors are averaged over it, since the supercell and its k-point often have less symmetry than the defect. Where they split like nuclei by more than that, the group found is too low. A shell is the nuclei of one element that lie about as far from the defect's middle and whose principal values match within about 5% of the largest, by symmetry or by chance. Its values are their mean, and its place, neighbours and axis are those of one of them. Only the defect's own atoms, those with the most spin and the most strongly coupled are given, and none that lies nearly as close to the defect's image in the next cell. The values are for one frozen structure, whose spin can be gathered on fewer atoms than ESR finds. A real centre that hops or tunnels between like distortions shows their average, and one on another of the host's sites may differ.", "approximate_point_group": "Cs", "shells": [{"nucleus": "¹⁰⁷Ag", "count": 1, "role": "the defect's own and the one with the most spin in HSE06", "caution": "Some of these results are doubtful; see the notes after them.", "place_Å": "0.00 -0.80 -1.24", "neighbours": "4 O at 2.02 to 2.26 Å", "spin_on_each_atom": {"HSE06": 0.431, "DD-PBE0": 0.427, "r²SCAN": 0.369, "PBEsol": 0.334, "PBEsol on the mesh": 0.345}, "spin_in_its_sphere_in_HSE06": {"s": 0.002, "p": 0.004, "d": 0.399}, "isotropic_a_MHz": {"HSE06": 21.1, "DD-PBE0": 19.3, "PBEsol": -19.2, "PBEsol on the mesh": -13.2}, "core's_part_of_a_in_HSE06_MHz": 15.2, "axial_b_MHz": {"HSE06": -29.1, "DD-PBE0": -28.6, "r²SCAN": -23.6, "PBEsol": -19.8, "PBEsol on the mesh": -20.5}, "principal_values_in_HSE06_MHz": [54.3, 46.1, -37.2], "axis_of_b_in_HSE06": "0.00 -0.47 0.88", "notes_on_the_results": {"caution": ["Between the one k-point and the mesh, PBEsol differs by over a third in this shell's largest hyperfine coupling, so every method is rough there."]}}, {"nucleus": "²³Na", "count": 1, "role": "the defect's own", "place_Å": "0.00 0.80 1.24", "from_the_nearest_atom_with_the_most_spin_Å": 2.96, "neighbours": "4 O at 2.17 to 2.25 Å", "spin_on_each_atom": {"HSE06": 0.003, "DD-PBE0": 0.003, "r²SCAN": 0.003, "PBEsol": 0.004, "PBEsol on the mesh": 0.004}, "spin_in_its_sphere_in_HSE06": {"s": -0.001}, "isotropic_a_MHz": {"HSE06": -3.92, "DD-PBE0": -3.78, "r²SCAN": -3.24, "PBEsol": -2.28, "PBEsol on the mesh": -2.1}, "axial_b_MHz": {"HSE06": -0.56, "DD-PBE0": -0.56, "r²SCAN": -0.54, "PBEsol": -0.56, "PBEsol on the mesh": -0.57}, "principal_values_in_HSE06_MHz": [-5.03, -3.52, -3.21], "axis_of_b_in_HSE06": "1.00 0.00 0.00", "quadrupole_coupling_eQVzz/h_MHz": {"HSE06": 1.6, "DD-PBE0": 1.59, "r²SCAN": 1.49, "PBEsol": 1.37, "PBEsol on the mesh": 1.37}, "η_in_HSE06": 0.59}, {"nucleus": "¹⁷O", "count": 1, "place_Å": "0.00 -1.38 0.70", "from_the_nearest_atom_with_the_most_spin_Å": 2.02, "neighbours": "2 Zn at 1.92 Å, 1 Ag at 2.02 Å and 1 Na at 2.25 Å", "spin_on_each_atom": {"HSE06": 0.285, "DD-PBE0": 0.282, "r²SCAN": 0.249, "PBEsol": 0.22, "PBEsol on the mesh": 0.225}, "spin_in_its_sphere_in_HSE06": {"s": 0.007, "p": 0.241}, "isotropic_a_MHz": {"HSE06": -36.3, "DD-PBE0": -34.4, "r²SCAN": -42.5, "PBEsol": -15.9, "PBEsol on the mesh": -18.1}, "core's_part_of_a_in_HSE06_MHz": 39.6, "axial_b_MHz": {"HSE06": -46.3, "DD-PBE0": -45.8, "r²SCAN": -39.9, "PBEsol": -34.0, "PBEsol on the mesh": -34.5}, "principal_values_in_HSE06_MHz": [-129, 10.4, 9.72], "axis_of_b_in_HSE06": "0.00 0.25 0.97", "quadrupole_coupling_eQVzz/h_MHz": {"HSE06": -5.84, "DD-PBE0": -5.76, "r²SCAN": -4.79, "PBEsol": -4.08, "PBEsol on the mesh": -4.07}, "η_in_HSE06": 0.85}, {"nucleus": "¹⁷O", "count": 2, "place_Å": "1.73 -2.01 -2.05", "from_the_nearest_atom_with_the_most_spin_Å": 2.26, "neighbours": "3 Zn at 1.94 to 1.95 Å and 1 Ag at 2.26 Å", "spin_on_each_atom": {"HSE06": 0.083, "DD-PBE0": 0.084, "r²SCAN": 0.091, "PBEsol": 0.091, "PBEsol on the mesh": 0.092}, "spin_in_its_sphere_in_HSE06": {"s": 0.003, "p": 0.074}, "isotropic_a_MHz": {"HSE06": -23.0, "DD-PBE0": -22.4, "r²SCAN": -24.7, "PBEsol": -18.1, "PBEsol on the mesh": -15.8}, "core's_part_of_a_in_HSE06_MHz": 12.2, "axial_b_MHz": {"HSE06": -14.5, "DD-PBE0": -14.6, "r²SCAN": -15.4, "PBEsol": -14.6, "PBEsol on the mesh": -14.8}, "principal_values_in_HSE06_MHz": [-52.1, -8.56, -8.41], "axis_of_b_in_HSE06": "0.66 -0.56 -0.51", "quadrupole_coupling_eQVzz/h_MHz": {"HSE06": -0.98, "DD-PBE0": -0.98, "r²SCAN": -1.01, "PBEsol": -1.07, "PBEsol on the mesh": -0.99}, "η_in_HSE06": 0.93}, {"nucleus": "¹⁷O", "count": 1, "place_Å": "0.00 1.08 -2.21", "from_the_nearest_atom_with_the_most_spin_Å": 2.12, "neighbours": "3 Zn at 1.93 to 1.97 Å and 1 Ag at 2.12 Å", "spin_on_each_atom": {"HSE06": 0.069, "DD-PBE0": 0.07, "r²SCAN": 0.086, "PBEsol": 0.091, "PBEsol on the mesh": 0.091}, "spin_in_its_sphere_in_HSE06": {"s": 0.002, "p": 0.059}, "isotropic_a_MHz": {"HSE06": -9.86, "DD-PBE0": -9.32, "r²SCAN": -15.4, "PBEsol": -6.82, "PBEsol on the mesh": -8.23}, "core's_part_of_a_in_HSE06_MHz": 9.82, "axial_b_MHz": {"HSE06": -12.3, "DD-PBE0": -12.5, "r²SCAN": -14.7, "PBEsol": -14.8, "PBEsol on the mesh": -14.7}, "principal_values_in_HSE06_MHz": [-34.5, 2.89, 2.06], "axis_of_b_in_HSE06": "0.00 0.95 0.30", "quadrupole_coupling_eQVzz/h_MHz": {"HSE06": -0.89, "DD-PBE0": -0.9, "r²SCAN": -1.13, "PBEsol": -1.12, "PBEsol on the mesh": -1.06}, "η_in_HSE06": 0.21}, {"nucleus": "⁶⁷Zn", "count": 2, "place_Å": "1.70 -2.07 1.24", "from_the_nearest_atom_with_the_most_spin_Å": 3.27, "neighbours": "4 O at 1.92 to 1.97 Å", "spin_on_each_atom": {"HSE06": 0.002, "DD-PBE0": 0.003, "r²SCAN": 0.005, "PBEsol": 0.006, "PBEsol on the mesh": 0.006}, "spin_in_its_sphere_in_HSE06": {"s": -0.002, "p": -0.002, "d": 0.006}, "isotropic_a_MHz": {"HSE06": -7.13, "DD-PBE0": -7.02, "r²SCAN": -7.64, "PBEsol": -6.31, "PBEsol on the mesh": -5.6}, "axial_b_MHz": {"HSE06": -0.72, "DD-PBE0": -0.73, "r²SCAN": -0.96, "PBEsol": -1.0, "PBEsol on the mesh": -0.96}, "principal_values_in_HSE06_MHz": [-8.56, -6.47, -6.37], "axis_of_b_in_HSE06": "0.52 0.85 -0.08", "quadrupole_coupling_eQVzz/h_MHz": {"HSE06": -5.51, "DD-PBE0": -5.54, "r²SCAN": -5.92, "PBEsol": -6.15, "PBEsol on the mesh": -5.93}, "η_in_HSE06": 0.75}, {"nucleus": "¹⁷O", "count": 2, "place_Å": "1.64 -2.00 3.21", "from_the_nearest_atom_with_the_most_spin_Å": 4.9, "neighbours": "4 Zn at 1.96 to 1.98 Å", "spin_on_each_atom": {"HSE06": 0.007, "DD-PBE0": 0.007, "r²SCAN": 0.009, "PBEsol": 0.009, "PBEsol on the mesh": 0.009}, "spin_in_its_sphere_in_HSE06": {"p": 0.007}, "isotropic_a_MHz": {"HSE06": -2.09, "DD-PBE0": -2.09, "r²SCAN": -2.42, "PBEsol": -1.13, "PBEsol on the mesh": -2.56}, "core's_part_of_a_in_HSE06_MHz": 1.11, "axial_b_MHz": {"HSE06": -1.46, "DD-PBE0": -1.47, "r²SCAN": -1.78, "PBEsol": -1.72, "PBEsol on the mesh": -1.47}, "principal_values_in_HSE06_MHz": [-5.01, -0.66, -0.61], "axis_of_b_in_HSE06": "0.45 -0.14 0.88", "quadrupole_coupling_eQVzz/h_MHz": {"HSE06": 0.44, "DD-PBE0": 0.44, "r²SCAN": 0.46, "PBEsol": 0.49, "PBEsol on the mesh": 0.47}, "η_in_HSE06": 0.47}, {"nucleus": "⁶⁷Zn", "count": 2, "place_Å": "-1.65 1.83 -1.44", "from_the_nearest_atom_with_the_most_spin_Å": 3.11, "neighbours": "4 O at 1.92 to 1.98 Å", "spin_on_each_atom": {"HSE06": 0.003, "DD-PBE0": 0.003, "r²SCAN": 0.005, "PBEsol": 0.008, "PBEsol on the mesh": 0.007}, "spin_in_its_sphere_in_HSE06": {"s": -0.001, "p": -0.001, "d": 0.003}, "isotropic_a_MHz": {"HSE06": -2.34, "DD-PBE0": -2.29, "r²SCAN": -3.34, "PBEsol": -2.79, "PBEsol on the mesh": -1.79}, "axial_b_MHz": {"HSE06": -0.45, "DD-PBE0": -0.47, "r²SCAN": -0.79, "PBEsol": -0.95, "PBEsol on the mesh": -0.9}, "principal_values_in_HSE06_MHz": [-3.24, -2.0, -1.78], "axis_of_b_in_HSE06": "0.29 0.27 0.92", "quadrupole_coupling_eQVzz/h_MHz": {"HSE06": -8.99, "DD-PBE0": -8.99, "r²SCAN": -8.85, "PBEsol": -8.84, "PBEsol on the mesh": -8.77}, "η_in_HSE06": 0.44}], "agreement_between_methods": {"about": "Each is against HSE06. The overlap is 1 − Σ|s − s′|/Σ(|s| + |s′|) over all atoms, and is 1 where their spins are the same. The counts and the mean are over the shells above that have a principal value of 5 MHz or more in HSE06, and the mean is of the changes' sizes, in the principal value whose axis lies nearest to that of HSE06's largest. DD-PBE0 has nearly HSE06's share of exact exchange in this host, so their agreement is little test.", "DD-PBE0": {"overlap_of_the_atoms'_spins": 0.99, "shells_with_the_same_sign_of_a": "7 of 7", "same_strongest_shell": true, "mean_change_in_the_largest_principal_value_percent": 2}, "r²SCAN": {"overlap_of_the_atoms'_spins": 0.9, "shells_with_the_same_sign_of_a": "7 of 7", "same_strongest_shell": true, "mean_change_in_the_largest_principal_value_percent": 18}, "PBEsol": {"overlap_of_the_atoms'_spins": 0.84, "shells_with_the_same_sign_of_a": "6 of 7", "same_strongest_shell": true, "mean_change_in_the_largest_principal_value_percent": 27}}, "host_crystal": {"space_group": "P6_3mc", "primitive_cell_Å": ["3.2354 0.0000 0.0000", "-1.6177 2.8020 0.0000", "0.0000 0.0000 5.2115"], "supercell_matrix": [[2, 4, -1], [1, -3, -1], [-4, -3, -1]], "nearest_image_Å": 12.4}, "run_times": ["a rough start in PBEsol or PBEsol+U, an HSE06 relaxation, and the couplings in HSE06 and then in the three other methods, and in PBEsol on a mesh, in VASP (140 atoms): 5,232 s on 32 vCPUs (AMD EPYC)."]}